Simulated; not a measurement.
{"stack_from_the_bottom_up": "Si-terminated CoSi2(111) | about 7.5 Cl atoms per nm² | Si-terminated CoSi2(111)", "subject": "The electrical resistance and the adhesion of a join that holds foreign atoms, such as an etch, a precursor or the air leaves, as at the floor of a via in a chip's wiring.", "series": ["Conductors on both sides of about 7.5 Cl atoms per nm² (what changes is the conductor)", "Cl between two crystals of Si-terminated CoSi2(111) (what changes is its amount)", "About 7.5 foreign atoms per nm² between two crystals of Si-terminated CoSi2(111) (what changes is their element)"], "method": {"structure": "Plane-wave PAW r²SCAN in our DFT code, at 0 K, with a smooth cutoff centred on 510 eV and no spin–orbit coupling. The slab has 125 atoms and 61 Å², with vacuum beyond it and a dipole correction. Its crystals share one plane lattice, at which each bulk was relaxed along the normal. Each lead's outer planes keep that bulk's spacing, and the upper ones move as one block. The rest was relaxed with 14 k-points in the plane and 0.2 eV of Gaussian smearing, without spin.", "search": "The learned potentials PET-MAD-XS and PET-MAD proposed forms, in 2,340 relaxations and short anneals. Those varied each crystal's translation and twin, the foreign atoms' places, those of a compound's unlike atoms, and the number of each lead's atoms at its face (by whole formula units), which come from or go to its bulk. The first, independent searches ended 0.04, 0.08, 0.10 and 0.11 J/m² over PET-MAD's lowest, and others went on from their forms, so a lower one may well exist. r²SCAN relaxed 12 forms, and the lowest is given. The potentials' search kept only forms whose leads stayed within 0.8 Å of their sites beneath their outermost atoms. This one went beyond that as r²SCAN relaxed it, so forms of its sort weren't searched, and a lower one may exist. Nor do the quoted tests of the relaxed depth cover such a form. The faces, their orientation and the repeat were chosen, and the foreign atoms were kept at the join and from forming a gas's molecules, so their loss wasn't tried.", "resistance": "Landauer transmission at zero bias between two semi-infinite perfect crystals, from plane-wave PAW DFT in our DFT code, in r²SCAN, PBEsol and LAK (the meta-GGA of Lebeda, Aschebrock and Kümmel), all on one structure. The junction's potential comes from a slab of 215 atoms, with about 15 Å or more of each crystal, k-points that span 38 Å or more, a Gaussian smearing of 0.1 eV and no search for lower electronic states. Each crystal's potential comes from a bulk run of its own. The plane waves fade out smoothly around 510 eV in r²SCAN, 390 eV in PBEsol and 570 eV in LAK. The conductance per area, G, is averaged over the electrons' energies at 300 K, with the atoms at rest, and is summed over 1,619 inequivalent k-points in r²SCAN, which the program refined. With G₁ and G₂ the perfect crystals' ballistic conductances, the specific resistance is 1/G − (1/G₁ + 1/G₂)/2, a formula that takes the arriving electrons' directions to be randomised. 1 fΩ m² is 10⁻¹⁵ Ω m².", "adhesion": "The work of separation is the least that was found for a cut at the join, with the foreign atoms free to take any place on either face, so a fast crack may need more. The leads' atoms only relax after each such move, though that can rebuild a face. None comes from or goes to the bulk on parting, so the faces keep any vacancies of the join. The potentials relaxed 691 partings, and r²SCAN their best 6. Those came from two independent searches, whose works differed by 0.11 J/m². They tried other places for the foreign atoms only in cuts that ran among them or within about a plane of the nearest, though then from any depth, and only relaxed the other cuts. Each half keeps the stack's plane lattice, and was shaken and relaxed by r²SCAN, with no other search for reconstructions. The energies are single points with 28 k-points and 0.15 eV of smearing, extrapolated to none, each with a search for lower electronic states, which tries other magnetic orders in r²SCAN only. PBEsol and RPBE use r²SCAN's structures, scaled evenly to their own mean volume of the two leads."}, "checks_and_errors": {"resistance": "This method missed its lab check. On sharp joins of 27 pairs of elemental metals, the main method differed from the resistances measured in cold, mostly sputtered multilayers by a factor of 1.8 on average, with 16 too high, and several off by over threefold. A magnet counted by a quarter of the sum of its two spins' resistances. Without the 4 pairs that mix most in those samples the mean factor was 1.6. Where two pairs' measurements differ by over 75%, it ordered them rightly 83% of the time. Through a layer of h-BN it was many orders of magnitude under the one measurement, whose transferred sheet may not have been in clean contact. We found no usable measurement for a conducting liner, a residue or a compound's join. As a second code, SIESTA with TBtrans repeated 88 of our smaller junctions in PBEsol, on the same structures and by the same formula. Of those, 53 had a liner or residue, and 81 were drawn at random. It gave no result on 2 more. It hadn't finished 2 more. Our DFT code's whole resistance differed from SIESTA's by a median 1.9%, and by at most 17%.", "adhesion": "Works of adhesion missed our lab check, on 12 similar pairs, nearly all with Cu. Clean cells at 0 K differed from the measurements, most of which were made hot, by 99% of their size on average (10 too high).", "our_tests_of_these_stacks": "In 12 stacks, longer leads with refined k-points moved the resistance by under 4%, but by 9% through graphene. In eight, denser k-points moved the work by under 1%. The structure is far less sure. Nearly tied forms have differed twofold in resistance. In ten such joins a repeat of 1.6 to 2 times the area, with nearly the same amount, changed the resistance by a median 11% and by up to 33%. It changed the work by a median 11% and by up to 43%, except that the weakest join's doubled. Those changes include any misses of the searches. In 12 drawn at random, a search of twice the effort from another seed ended over 0.01 J/m² lower twice and higher twice, by up to 0.09 J/m² (about 4% of a typical work). ", "limits": "A join with foreign atoms is in the lowest form that was found with the conductors' faces free to rearrange, and not as a process would leave it. Leads of one conductor are aligned or twinned, so their clean join has no ordinary grain boundary and little or no resistance, whereas two conductors' has its own. The repeat is too small for wide islands. Semilocal functionals can make an oxide or a halide conduct too well."}, "layers_in_r²SCAN": {"lower CoSi2": {"crystal": "fluorite", "surface_cells": 5, "principal_strains_in_the_plane_percent": [0.0, 0.0], "strain_along_the_normal_percent": 0.0}, "Cl": {"atoms": {"Cl": 5}, "atoms_per_nm2": 8.2, "range_of_their_heights_A": 0.0}, "upper CoSi2": {"crystal": "fluorite", "surface_cells": 5, "principal_strains_in_the_plane_percent": [0.0, 0.0], "strain_along_the_normal_percent": 0.0, "least_angle_between_its_closest_rows_and_those_of_the_crystal_below_deg": 0, "orientation": "the lower lead's"}, "the_conductor's_atoms_at_the_join_beyond_two_perfect_faces": 0}, "resistance": {"by_method": {"r²SCAN": {"specific_resistance_fOhm_m2": 99.4, "conductance_per_fOhm_m2": 0.009937, "perfect_crystal's_ballistic_conductance_per_fOhm_m2": 0.825, "percent_of_channels_reflected": 98.8, "program's_estimate_of_the_k_sum's_error_in_the_conductance_percent": 1.0}, "PBEsol": {"specific_resistance_fOhm_m2": 77.4, "conductance_per_fOhm_m2": 0.01272, "perfect_crystal's_ballistic_conductance_per_fOhm_m2": 0.833, "percent_of_channels_reflected": 98.5, "program's_estimate_of_the_k_sum's_error_in_the_conductance_percent": 1.0}, "LAK": {"specific_resistance_fOhm_m2": 116, "conductance_per_fOhm_m2": 0.008553, "perfect_crystal's_ballistic_conductance_per_fOhm_m2": 0.818, "percent_of_channels_reflected": 99.0, "program's_estimate_of_the_k_sum's_error_in_the_conductance_percent": 1.0}}, "range_across_methods_as_percent_of_their_mean": 39.3, "what_it_adds_to_a_via_of_10_by_10_nm_in_r²SCAN_ohm": 994}, "adhesion": {"the weakest cut": {"work_of_separation_J_m2": {"r²SCAN": 0.11, "PBEsol": 0.09, "RPBE": -0.06}, "Cl_atoms_on_each_half": {"lower": 0, "upper": 5}, "outer_layers_of_each_relaxed_half_ending_at_its_face": {"lower": "5 Co / 5 Si / 5 Si / 5 Co / 5 Si", "upper": "5 Co + 5 Si / 5 Si / 5 Cl"}, "work_functions_of_the_parted_faces_in_r²SCAN_eV": {"lower half": 5.16, "upper half": 5.94}}}, "other_low_forms": [{"upper_lead's_orientation": "turned by 180° about the normal from the given form's", "r²SCAN_energy_over_the_given_form_J_m2": 0.003, "r²SCAN_specific_resistance_fOhm_m2": 90.7, "notes": ["The lower CoSi2 is distorted. In each repeat 5 Si sites, up to 1.5 Å beneath its perfect face, have no such atom within 0.8 Å. The nearest Si to the worst of them is 0.84 Å away, at about the same depth."]}, {"r²SCAN_energy_over_the_given_form_J_m2": 0.112, "PBEsol_single_point_energy_over_the_given_form_J_m2": 0.112, "RPBE_single_point_energy_over_the_given_form_J_m2": 0.073, "r²SCAN_specific_resistance_fOhm_m2": 61.3, "notes": ["It's the lowest relaxed form whose leads are whole, and rebuilt ones that aren't listed may lie under it."]}, {"upper_lead's_orientation": "turned by 180° about the normal from the given form's", "r²SCAN_energy_over_the_given_form_J_m2": 0.113, "r²SCAN_specific_resistance_fOhm_m2": 63.4, "notes": ["Its leads are whole."]}, {"r²SCAN_energy_over_the_given_form_J_m2": 0.144, "r²SCAN_specific_resistance_fOhm_m2": 67.7, "notes": ["Its leads are whole."]}], "with_copper_for_comparison": {"Cu(111) | about 7.5 Cl atoms per nm² | Cu(111)": {"specific_resistance_fOhm_m2": {"r²SCAN": 3.69, "PBEsol": 2.92, "LAK": 4.34}, "work_of_separation_J_m2": {"r²SCAN": 0.26, "PBEsol": 0.26, "RPBE": -0.12}}}, "bonds_and_charges_in_r²SCAN": {"Cl": {"its_atoms": {"Cl": {"atoms": 5, "mean_bader_charge_e": -0.77}}, "their_neighbours": {"Cl-Si": {"shortest_A": 2.06, "within_2.56_A": {"for_each_atom": 1.0, "mean_A": 2.06}}, "Cl-Cl": {"shortest_A": 3.76}, "Cl-Co": {"shortest_A": 3.73}}, "the_leads'_atoms_that_it_touches_beyond_that_range": {"Si": {"atoms": 5, "mean_bader_charge_e": 0.98}}}, "the leads' deeper relaxed planes": {"lower CoSi2": {"Si": {"atoms": 15, "mean_bader_charge_e": 0.61}, "Co": {"atoms": 5, "mean_bader_charge_e": -1.2}}, "upper CoSi2": {"Co": {"atoms": 10, "mean_bader_charge_e": -1.15}, "Si": {"atoms": 15, "mean_bader_charge_e": 0.68}}}, "net_bader_charge_e_per_nm2": {"Cl": -6.3}}, "notes": ["From the bottom up, the repeat's layers of atoms around the Cl are 5 Co / 5 Si / 5 Cl / 5 Si / 5 Co + 5 Si, with 0.7, 3.1, 2.1 and 1.1 Å between their mean heights. One plane there is crossed by no bond of under 2.65 Å between the leads' atoms.", "The upper CoSi2 is distorted. In each repeat 5 Si sites, up to 1.5 Å beneath its perfect face, have no such atom within 0.8 Å. The nearest Si to the worst of them is 0.84 Å away, at about the same depth.", "A small or negative work, as in r²SCAN, PBEsol and RPBE, is unsure, since these methods have no long-range dispersion and only r²SCAN relaxed the gap. A negative one can mean that the rearranged halves lie lower, or that the faces repel at that gap in that method."], "structure": {"about": "The relaxed slab. Its first 30 atoms and its next 30 are perfect crystal, which the lower and the upper lead continue.", "cell_A": [[6.5102, 0.0, 0.0], [-3.2551, 9.3966, 0.0], [0.0, 0.0, 42.0]], "atoms_A": [["Si", 2.17, 7.517, 11.103], ["Si", 5.425, 1.879, 11.103], ["Si", -1.085, 5.638, 11.103], ["Si", 2.17, 0.0, 11.103], ["Si", 2.17, 3.759, 11.103], ["Co", 1.085, 5.638, 10.336], ["Co", 4.34, 0.0, 10.336], ["Co", 4.34, 3.759, 10.336], ["Co", -2.17, 7.517, 10.336], ["Co", 1.085, 1.879, 10.336], ["Si", 3.255, 5.638, 9.569], ["Si", 0.0, 0.0, 9.569], ["Si", 0.0, 3.759, 9.569], ["Si", 0.0, 7.517, 9.569], ["Si", 3.255, 1.879, 9.569], ["Si", 4.34, 0.0, 8.034], ["Si", 4.34, 3.759, 8.034], ["Si", -2.17, 7.517, 8.034], ["Si", 1.085, 1.879, 8.034], ["Si", 1.085, 5.638, 8.034], ["Co", 0.0, 7.517, 7.267], ["Co", 3.255, 1.879, 7.267], ["Co", 3.255, 5.638, 7.267], ["Co", 0.0, 0.0, 7.267], ["Co", 0.0, 3.759, 7.267], ["Si", 2.17, 7.517, 6.5], ["Si", 5.425, 1.879, 6.5], ["Si", -1.085, 5.638, 6.5], ["Si", 2.17, 0.0, 6.5], ["Si", 2.17, 3.759, 6.5], ["Si", 1.738, 1.869, 28.223], ["Si", 1.738, 5.628, 28.223], ["Si", 1.738, 9.386, 28.223], ["Si", 4.993, 3.748, 28.223], ["Si", -1.517, 7.507, 28.223], ["Co", -0.432, 1.869, 28.991], ["Co", -0.432, 5.628, 28.991], ["Co", -0.432, 9.386, 28.991], ["Co", 2.823, 3.748, 28.991], ["Co", 2.823, 7.507, 28.991], ["Si", 0.653, 3.748, 29.758], ["Si", 0.653, 7.507, 29.758], ["Si", 3.908, 1.869, 29.758], ["Si", 3.908, 5.628, 29.758], ["Si", -2.602, 9.386, 29.758], ["Si", -0.432, 9.386, 31.292], ["Si", 2.823, 3.748, 31.292], ["Si", 2.823, 7.507, 31.292], ["Si", -0.432, 1.869, 31.292], ["Si", -0.432, 5.628, 31.292], ["Co", -2.602, 9.386, 32.059], ["Co", 0.653, 3.748, 32.059], ["Co", 0.653, 7.507, 32.059], ["Co", 3.908, 1.869, 32.059], ["Co", 3.908, 5.628, 32.059], ["Si", 1.738, 1.869, 32.827], ["Si", 1.738, 5.628, 32.827], ["Si", 1.738, 9.386, 32.827], ["Si", 4.993, 3.748, 32.827], ["Si", -1.517, 7.507, 32.827], ["Si", 4.33, 3.775, 17.1], ["Si", -2.18, 7.534, 17.1], ["Si", 1.075, 1.896, 17.1], ["Si", 1.075, 5.654, 17.1], ["Si", 4.33, 0.016, 17.1], ["Co", 3.244, 1.894, 16.444], ["Co", 3.244, 5.652, 16.444], ["Co", -0.011, 0.014, 16.444], ["Co", -0.011, 3.773, 16.444], ["Co", -0.011, 7.532, 16.444], ["Si", 5.415, 1.892, 15.699], ["Si", -1.095, 5.651, 15.699], ["Si", 2.16, 0.013, 15.699], ["Si", 2.16, 3.772, 15.699], ["Si", 2.16, 7.53, 15.699], ["Si", 3.252, 5.649, 14.159], ["Si", -0.004, 0.011, 14.159], ["Si", -0.004, 3.77, 14.159], ["Si", -0.004, 7.528, 14.159], ["Si", 3.252, 1.89, 14.159], ["Co", 2.167, 3.769, 13.396], ["Co", 2.167, 7.528, 13.396], ["Co", 5.422, 1.89, 13.396], ["Co", -1.088, 5.648, 13.396], ["Co", 2.167, 0.01, 13.396], ["Si", 4.337, 3.768, 12.652], ["Si", -2.173, 7.526, 12.652], ["Si", 1.082, 1.888, 12.652], ["Si", 1.082, 5.647, 12.652], ["Si", 4.337, 0.009, 12.652], ["Si", -1.301, 5.626, 22.291], ["Si", -1.3, 9.385, 22.291], ["Si", 1.955, 3.747, 22.291], ["Si", 1.955, 7.506, 22.291], ["Si", 5.21, 1.867, 22.291], ["Co", 3.051, 5.625, 23.283], ["Co", 3.051, 9.384, 23.283], ["Co", -0.204, 3.746, 23.283], ["Co", -0.204, 7.505, 23.283], ["Co", 3.051, 1.867, 23.283], ["Si", -2.354, 7.504, 23.586], ["Si", 0.901, 1.866, 23.586], ["Si", 0.901, 5.625, 23.586], ["Si", 0.901, 9.383, 23.586], ["Si", 4.156, 3.745, 23.586], ["Si", 0.666, 3.747, 25.33], ["Si", 0.666, 7.506, 25.33], ["Si", 3.922, 1.868, 25.33], ["Si", 3.921, 5.626, 25.33], ["Si", -2.589, 9.385, 25.33], ["Co", 5.024, 3.747, 25.854], ["Co", -1.487, 7.506, 25.854], ["Co", 1.768, 1.868, 25.854], ["Co", 1.768, 5.627, 25.854], ["Co", 1.768, 9.385, 25.854], ["Si", -0.411, 5.627, 26.73], ["Si", -0.411, 9.386, 26.73], ["Si", 2.844, 3.748, 26.73], ["Si", 2.844, 7.506, 26.73], ["Si", -0.411, 1.868, 26.73], ["Cl", 2.012, 7.504, 20.228], ["Cl", 2.012, 3.746, 20.228], ["Cl", -1.243, 5.625, 20.228], ["Cl", 5.267, 1.866, 20.228], ["Cl", -1.243, 9.384, 20.228]]}, "run_times": ["r²SCAN relaxation of a bulk crystal, in our DFT code (3 atoms): 5 s on 8 vCPUs (AMD EPYC).", "r²SCAN relaxation of the bulk crystals on their common plane lattice, in our DFT code (3 atoms): 11 s on 8 vCPUs (AMD EPYC).", "search for the stack's forms with the learned potentials PET-MAD-XS and PET-MAD, 10 runs (125 to 128 atoms): 1,784 to 3,742 s each on 16 vCPUs (AMD EPYC, Intel Xeon).", "r²SCAN relaxation of the stack, in our DFT code, 12 runs (125 to 128 atoms): 17 to 39 s each on one H200.", "r²SCAN single point of a strained bulk crystal, in our DFT code (3 atoms): 13 s on 8 vCPUs (AMD EPYC).", "r²SCAN single point, in our DFT code (125 atoms): 65 s on one H100.", "r²SCAN single point, in our DFT code (125 atoms): 536 s on 32 vCPUs (AMD EPYC).", "r²SCAN single point, in our DFT code, 3 runs (125 atoms): 46 to 56 s each on one H200.", "search for the weakest cut with the learned potentials PET-MAD-XS and PET-MAD, 2 runs (125 atoms): 182 to 188 s each on 16 vCPUs (Intel Xeon).", "r²SCAN relaxation of one of the parted halves, in our DFT code, 12 runs (60 to 65 atoms): 60 to 179 s each on 16 vCPUs (AMD EPYC, Intel Xeon).", "r²SCAN single point, in our DFT code, 2 runs (60 to 65 atoms): 413 to 586 s each on 16 vCPUs (AMD EPYC, Intel Xeon).", "PBEsol relaxation of a bulk crystal, in our DFT code (3 atoms): 8 s on 8 vCPUs (AMD EPYC).", "PBEsol single point, in our DFT code, 2 runs (60 to 65 atoms): 180 to 247 s each on 16 vCPUs (AMD EPYC).", "RPBE relaxation of a bulk crystal, in our DFT code (3 atoms): 11 s on 8 vCPUs (AMD EPYC).", "RPBE single point, in our DFT code, 2 runs (60 to 65 atoms): 263 to 275 s each on 16 vCPUs (AMD EPYC).", "PBEsol single point, in our DFT code (125 atoms): 35 s on one H100.", "RPBE single point, in our DFT code (125 atoms): 35 s on one H100.", "r²SCAN transmission in our DFT code, 4 runs (215 atoms): 129 to 1,304 s each on one H100.", "PBEsol transmission in our DFT code, 2 runs (215 atoms): 77 to 764 s each on one H100.", "LAK transmission in our DFT code (215 atoms): 191 s on one H100.", "LAK transmission in our DFT code (215 atoms): 25,173 s on 32 vCPUs (Intel Xeon).", "r²SCAN transmission in our DFT code, 6 runs (215 atoms): 64 to 447 s each on one H200.", "PBEsol single point, in our DFT code (125 atoms): 28 s on one H200.", "RPBE single point, in our DFT code (125 atoms): 30 s on one H200."]}